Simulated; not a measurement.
{"formula": "LaAg8Sn3", "space_group": "P3m1", "property": "optical response and colour of a metal", "method": {"name": "r²SCAN", "program": "dft", "known_error": "In our tests on 21 metals, its reflectance near 633 nm missed the measured one by 4 percentage points in the median, but by 19 to 28 in copper, TiN and AuAl₂, and in an earlier test by 38 in VN."}, "notes": ["The spectrum is that of independent particles, without local fields or spin–orbit coupling. The free electrons' damping isn't calculated, but taken as 0.1 eV. The transitions between bands are smeared by 0.1 eV, and their lifetimes, which would smooth peaks and dips, are left out.", "A reflectance is a flat surface's at normal incidence, and the colour is that of its mirror reflection in daylight. They and ε are means over polarisations. The film is free-standing and has that mean ε, and the sunlight is AM1.5G. The sphere is far smaller than the wavelength, and a value for a range is a mean over photon energy.", "r²SCAN puts the filled d bands of Ag too high, so any transitions from them begin too low, in a true metal by some tenths of an eV. r²SCAN misplaces the f levels of La, so the transitions from or to them are unreliable.", "The lowest plasmon is taken as the first energy at which ε₁ rises through zero with an ε₂ under 2, or under 5 if that zero is sharp. The strongest peak of energy loss can lie far higher. Over 8 eV ε₁ often grazes zero, so the plasmon can be many eV wide, and another zero could have counted. Its energy hasn't been tested against measurement."], "structure": {"cell": {"a": 5.615, "c": 9.242}, "sites": [["La", "1a", 0, 0, 0], ["Ag", "1b", "1/3", "2/3", 0.0677], ["Ag", "1b", "1/3", "2/3", 0.5654], ["Ag", "3d", 0.1645, 0.8355, 0.3217], ["Ag", "3d", 0.5019, 0.4981, 0.8113], ["Sn", "1a", 0, 0, 0.618], ["Sn", "1c", "2/3", "1/3", 0.1422], ["Sn", "1c", "2/3", "1/3", 0.5185]], "relaxed_in": "r²SCAN", "starting_structure": "a calculated one from the Alexandria database"}, "values": {"unscreened_plasma_energy_of_free_electrons_eV": 3.49, "least_unscreened_plasma_energy_over_polarisations_eV": 3.19, "polarisation_of_plasmon_and_onset": "across c", "lowest_plasmon_eV": 9.96, "interband_onset_eV": null, "reflectance_percent": {"450 nm": 69, "550 nm": 70, "633 nm": 74, "650 nm": 74}, "permittivity_at_633_nm": {"ε1": -19, "ε2": 23}, "interband_ε2": {"0.5 eV": 125, "0.75 eV": 68, "1 eV": 57, "1.25 eV": 56, "1.5 eV": 41, "2 eV": 21, "3 eV": 9.5, "5 eV": 4.7}, "plasmonic_quality_−ε1/ε2_at_633_nm": 0.82, "colour_CIELAB": {"L*": 87, "a*": 2, "b*": 2, "C*": 3}, "sunlight_absorbed_by_an_opaque_piece_percent": 29, "daylight_through_a_10_nm_film_percent": 21, "width_of_hyperbolic_range_eV": 0.0, "absorption_of_a_small_sphere_in_water_um2_per_um3": {"400 to 700 nm": 14, "700 to 1350 nm": 2.9}, "mean_interband_ε2_from_800_to_2500_nm": 64}, "ground_state": {"method": "r²SCAN", "program": "dft", "energy_above_hull_meV_per_atom": 149, "magnetic_order": "none"}, "notes_on_the_results": {"notes": ["The free electrons' plasma energy is 3.49 eV (3.6 across c and 3.2 along c). The plasmon is given for light polarised across c, where the crystal conducts best. With the transitions between bands, the lowest plasmon lies at 9.96 eV, where that polarisation's ε₁ rises through zero and ε₂, with the free electrons' part, is 1.4.", "For light polarised across c, the ε₂ of the transitions between bands is already over 1 at 0.3 eV, the lowest energy that is looked at, so no onset is given. A clear window, in which it stays under 1 just above the plasmon, is looked for only where the plasmon lies under 5 eV.", "At 633 nm, depending on the polarisation, it reflects 73% across c and 76% along c, a contrast of 3 points.", "The absorption of a small sphere of it in water has no strong, clear peak between 0.5 and 5 eV, but rises to 108 μm² per μm³ by 5 eV. The sphere's plasmon needs ε₁ near −3.5 and a small ε₂.", "From 0.3 eV, the lowest energy that is looked at, to 0.59 eV, ε₁ is negative for one polarisation and positive for another, and that is the widest of several such stretches. But to count as hyperbolic it has to be larger in size than ε₂ in both, and no such range is 0.05 eV wide. Within that stretch it comes nearest at 0.45 eV, where ε is −40 + 157i across c and 30 + 137i along c."]}, "run_times": {"this_property": ["r²SCAN single point with independent-particle optics (12 atoms, 288 k-points, 188 bands, k·p interpolation between the k-points): 3.6 min on 4 vCPUs (Intel Xeon)."]}}